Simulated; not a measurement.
{"formula": "TlCrSnBr6", "space_group": "P312", "property": "effective masses", "method": {"name": "r²SCAN+U+rVV10 without spin–orbit coupling or phonons, as the bare bands' conductivity masses, averaged over each edge's carriers at 300 K", "program": "The DFT code and BoltzTraP2 26.3.1"}, "notes": ["A carrier's mass is the harmonic mean over directions.", "The distance to the next band is the least at one k-point, among the states within 0.1 eV of the edge.", "The masses are averaged over magnetic domains.", "Spin–orbit coupling on its heavy atoms can change the masses markedly.", "The moments are held in their order, which a real crystal may have lost at 300 K. Another order, even of nearly the same energy, can halve or double a heavy mass.", "These masses can depend strongly on the U, and with the same U two codes differed by a quarter in one of our tests. Real carriers in such a crystal may hop as small polarons, which are left out.", "The remaining notes are on the crystal's structure and ground state.", "In our tests on five chlorides and bromides, the gap in r²SCAN with a U was up to 1.5 eV too narrow.", "r²SCAN+U+rVV10 can choose the wrong magnetic order, or give one to a crystal that really has none."], "caution": "Some of these results are doubtful; see the notes after them.", "values": {"electron_mass_mₑ": 3.4, "electron_masses_by_direction_mₑ": {"in the ab plane": 3.6, "along c": 3.1}, "electron_density_of_states_mass_mₑ": 4.7, "effective_density_of_conduction_states_at_300_K_per_cm3": 2.5e+20, "distance_to_the_next_conduction_band_of_its_spin_eV": 0.02, "hole_mass_mₑ": 4.9, "hole_masses_by_direction_mₑ": {"in the ab plane": 4.5, "along c": 6.0}, "hole_density_of_states_mass_mₑ": 3.4, "effective_density_of_valence_states_at_300_K_per_cm3": 1.6e+20, "distance_to_the_next_valence_band_of_its_spin_eV": 0.04}, "structure": {"cell": {"a": 7.205, "c": 6.705}, "sites": [["Tl", "1a", 0, 0, 0], ["Cr", "1d", "1/3", "2/3", 0.5], ["Sn", "1f", "2/3", "1/3", 0.5], ["Br", "6l", 0.0453, 0.3888, 0.2767]], "relaxed_in": "r²SCAN+U+rVV10 (U = 1 eV on Cr)", "starting_structure": "a calculated one from the Alexandria database"}, "ground_state": {"method": "r²SCAN+U+rVV10", "program": "dft", "energy_above_hull_meV_per_atom": 74, "magnetic_order": "antiferromagnetic"}, "notes_on_the_results": {"notes": ["The magnetic cell is twice as large as the crystal's primitive cell. That folds the bands, so the next band can be the same one, brought from another wavevector."], "on_the_method": {"known_error": "We have no test on magnets or on bands as narrow as its electrons' and holes', whose masses depend strongly on the functional and the U, and whose real carriers often hop as small polarons."}}, "run_times": {"this_property": ["r²SCAN+U+rVV10 single point with band energies, 6 runs (18 atoms, 96 k-points, spin-polarised): from 28 s (bands at 1 k-point) to 4.3 min (bands at 221 k-points) on 16 vCPUs (Intel Xeon), summing to 17 min.", "BoltzTraP2, band interpolation and Boltzmann transport (18 atoms, 8 bands, 421 irreducible k-points): 3 s on 4 vCPUs (AMD EPYC).", "Together these used 4.5 vCPU-hours."]}}